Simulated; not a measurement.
{"material": "perovskite SrZrO₃ with 1 Ga for Zr and 1 Ta for Zr in 8 formula units, in the lowest arrangement found, stress-free", "wanted": "its permittivity, soft modes and gap, as a capacitor's dielectric", "series": ["perovskite SrMO₃ with 1 Ga for M and 1 Ta for M in 8 formula units, in the lowest arrangement found, stress-free: M changes", "perovskite AZrO₃ with 1 Ga for Zr and 1 Ta for Zr in 8 formula units, in the lowest arrangement found, stress-free: A changes", "perovskite SrZrO₃ with 1 M for Zr and 1 Ta for Zr in 8 formula units, in the lowest arrangement found, stress-free: M changes", "perovskite SrZrO₃ with 1 Ga for Zr and 1 M for Zr in 8 formula units, in the lowest arrangement found, stress-free: M changes", "perovskite SrZrO₃ with 1 Ga for Zr in 8 formula units, made neutral, in the lowest arrangement found, stress-free: what makes it neutral changes"], "method": "Plane-wave PAW DFT in VASP 6.6.1 (a patched build, r10 and r13), at 0 K and without spin, in a neutral periodic cell, Sr₈Zr₆GaTaO₂₄. It has a cutoff of 600 eV, mostly the GW potentials, a correction for Pulay stress, and 8 k-points, moved a quarter of a step off Γ. The learned potential PET-MAD relaxed all 3 distinct arrangements of the added and missing atoms. It then searched for distortions from 40 shaken starts, and PBEsol relaxed its lowest 3 minima and went on from the lowest. As the cell repeats, its added Ta and Ga atoms form endless rows of sites under 4 Å apart. Each functional relaxed the atoms and the lattice itself, and went on downhill wherever a vibration at Γ was unstable, alone or with a strain, whose stiffness was taken from the learned potential. So only distortions with this cell's period were tried. Force constants are by central differences: along all 117 directions in PBEsol, and along the soft and polar ones (24 in r²SCAN+rVV10 and 21 in the LDA) in the others, with PBEsol's between the rest. Optical permittivities and Born charges are by perturbation theory, which VASP doesn't have for meta-GGAs. So each permittivity that is labelled r²SCAN+rVV10 has that functional's structure and forces, but PBEsol's optical part and Born charges on that structure. For fields of 1 MV/cm, the atoms are relaxed at fixed strain under the field's forces on their zero-field Born charges, with the symmetry that the field leaves. Gaps are on a finer mesh through Γ. A hybrid's is for the r²SCAN+rVV10 structure, as PBEsol's gap there plus the hybrid's change from it on a coarse mesh. The dielectric-dependent hybrid is PBE0 with its share of exact exchange set to 1 over PBEsol's mean optical permittivity there. In r²SCAN+rVV10 the force on an atom of Ga has a numerical ripple as it crosses the real-space grid. That was measured by sliding the whole crystal rigidly, at one k-point, and taken off the force constants, though some of it remains in the structure and in the values in a field. In the LDA the force constants and the relaxations in a field have a real-space grid twice as fine as the structure's, since the force on Zr is sensitive to it.", "definitions": "Permittivities are relative and at fixed strain, for one domain with classical ions at 0 K, and have no part from moving walls, hopping defects or carriers. a, b and c are the conventional axes of the ideal perovskite structure, as this cell deforms them. Where it shears them, values along a, b and c are along the three perpendicular directions that lie nearest to them. A mean is a third of the trace. A numerical range is for every force constant being 0.1 eV/Å² stiffer or softer, and a permittivity is given as over a value where a direction that carries a dipole is too flat to resolve. The permittivity between two fields is the change in electric displacement over the change in field, each applied to the relaxed cell. An axis's soft mode is the lowest transverse vibration that gives at least a tenth of the ions' permittivity along it, or else the one that gives most. Where several give about a tenth, a slight change in the forces can change which that is. A negative frequency is an imaginary one. A polar distortion is one that allows a polarisation which the ions on their ideal sites wouldn't, and may be only a dopant's off-centring. Shifts are from the nearest ideal sites, less the anions' mean shift. Their polarisation has no part from the electrons, and includes that of the atoms that move around a dopant or vacancy, which isn't ferroelectricity. Space groups hold within 0.012 Å, and coordinations are Hoppe's effective ones. A cell's framework is the bonds of the cations on Zr's sites, up to 1.3 times each one's mean length. The cell counts as its phase while it keeps most of the ideal framework's bonds, gains few others, and keeps roughly its shape, so it may be tilted, distorted, or rebuilt around a dopant.", "known_errors": ["Against measurements, where the first method is judged by marks that were set beforehand. In these checks alone, a cell with any polar distortion counts as having a 1/ε of 0, since none of the measured crystals is ferroelectric.", "1/ε of zirconates, hafnates, scandates and like perovskites at room temperature, in r²SCAN+rVV10, PBEsol and the LDA: 22 values are off by a mean 10%, 13% and 11%, or with signs −2.5%, −8% and −2.3% (mark 20%). That passes.", "1/ε between undoped oxides or their axes, in r²SCAN+rVV10, PBEsol and the LDA: 20 changes are off by 23%, 24% and 26% of their mean size (mark 50%); the sign is right in 20, 20 and 20 of 20 (mark 80%). That passes. Scored again afterwards, with each polar cell's own permittivity: 20 changes are off by 24%, 26% and 26% of their mean size; the sign is right in 20, 19 and 20 of 20.", "1/ε with doping or alloying, in rutile, perovskites and MgO, where Al in rutile has only a sign, in r²SCAN+rVV10, PBEsol and the LDA: 7 changes are off by 132%, 122% and 136% of their mean size (mark 50%); the sign is right in 8, 5 and 7 of 10 (mark 80%). That misses. Scored again afterwards, with each polar cell's own permittivity: 7 changes are off by 62%, 72% and 63% of their mean size; the sign is right in 8, 6 and 7 of 10.", "The permittivity in a field has no check against measurements for such oxides.", "Undoped oxides' soft modes at room temperature, in r²SCAN+rVV10, PBEsol and the LDA: 11 values are off by a mean 17%, 27% and 15%, or with signs −14%, −27% and −9% (mark 15%). That misses.", "Undoped oxides' lattice constants at room temperature, in r²SCAN+rVV10, PBEsol and the LDA: 12 values are off by a mean 0.2%, 0.3% and 1.2%, or with signs −0.2%, −0.3% and −1.2% (mark 0.5%). That passes.", "Undoped oxides' optical permittivity, which for the first method is PBEsol's on its structure, in r²SCAN+rVV10, PBEsol and the LDA: 7 values are off by a mean 15%, 16% and 15%, or with signs 15%, 16% and 15% (mark 10%). That misses.", "Undoped oxides' gaps, mostly optical ones, in HSE06, the dielectric-dependent hybrid, r²SCAN+rVV10, PBEsol and the LDA: 18 values are off by a mean 8%, 6%, 29%, 42% and 40%, or with signs −2.6%, 3.0%, −29%, −42% and −40% (mark 10%); 11 changes are off by 38%, 20%, 38%, 48% and 43% of their mean size (mark 50%); the sign is right in 10, 11, 10, 9 and 10 of 11 (mark 80%). That passes.", "A ferroelectric cell's permittivity is that of one frozen domain. So a dopant or strain that makes it more polar can lower it here, and yet raise it at room temperature, by bringing the Curie point nearer. No such permittivity has a check against measurements.", "A finer k-mesh moved a soft mode's force constant by up to 0.1 eV/Å² in rutile, anatase and SrTiO₃, which is about 3% of a permittivity of 100, and 30% of one of 1,000. Equivalent axes can differ by as much. Four cases were repeated whole on finer meshes, which moved their gaps by under 1%.", "In the first 63 repeats in Quantum ESPRESSO, with other potentials, PBEsol's 1/ε differed by a median 3%. Soft crystals differed more: KTaO₃'s permittivity was about 330 here and 2,500 there, and BaO's 109 and 75.", "A doped cell is one arrangement, and not an average over them. So the arrangement, and the cell's shape, can decide the sign of a change, and of a trend with the share.", "The learned potential slightly favours polar forms. Of the first 135 cells that were searched again from another seed, two ended lower, by 1 and 4 meV per formula unit. "], "static_permittivity_along_a_b_c": {"r²SCAN+rVV10": [34.6, 41.0, 36.7], "PBEsol": [36.8, 44.8, 39.3], "LDA": [32.5, 39.0, 34.6]}, "mean_static_permittivity": {"r²SCAN+rVV10": 37.4, "PBEsol": 40.3, "LDA": 35.4}, "principal_static_permittivities": {"r²SCAN+rVV10": [30.4, 34.5, 47.4], "PBEsol": [33.2, 37.5, 50.3], "LDA": [29.4, 32.7, 44.0]}, "optical_permittivity_along_a_b_c": {"PBEsol on the r²SCAN+rVV10 structure": [4.69, 4.66, 4.67], "PBEsol": [4.69, 4.66, 4.67], "LDA": [4.69, 4.66, 4.67]}, "along b (the most polarisable axis in PBEsol)": {"static_permittivity's_numerical_range": {"r²SCAN+rVV10": [39.3, 43.1], "PBEsol": [42.7, 47.4], "LDA": [37.3, 41.1]}, "permittivity_between_fields_of_±1_MV_per_cm": {"r²SCAN+rVV10": 42.7, "PBEsol": 44.4, "LDA": 38.8}, "polarisation_gained_in_each_field_uC_per_cm2": {"r²SCAN+rVV10": [3.69, 3.69], "PBEsol": [3.84, 3.84], "LDA": [3.35, 3.35]}, "energy_stored_in_each_field_J_per_cm3": {"r²SCAN+rVV10": [1.76, 1.76], "PBEsol": [1.91, 1.91], "LDA": [1.67, 1.67]}}, "soft_mode_along_a_b_c_per_cm": {"r²SCAN+rVV10": [163, 81, 210], "PBEsol": [156, 139, 86], "LDA": [164, 82, 207]}, "its_share_of_the_ions'_permittivity": {"r²SCAN+rVV10": [0.11, 0.11, 0.18], "PBEsol": [0.12, 0.18, 0.1], "LDA": [0.11, 0.14, 0.13]}, "the_cell's_lowest_and_highest_optical_vibration_per_cm": {"PBEsol": [67, 812]}, "gap_eV": {"r²SCAN+rVV10": 3.82, "PBEsol": 3.35, "LDA": 3.37, "HSE06": 4.87, "dielectric-dependent hybrid": 5.3}, "dielectric-dependent_hybrid's_share_of_exact_exchange": 0.214, "space_group": {"r²SCAN+rVV10": "P-1", "PBEsol": "P-1", "LDA": "P-1"}, "a_b_c_A": {"r²SCAN+rVV10": [4.06, 4.069, 4.057], "PBEsol": [4.052, 4.061, 4.049], "LDA": [4.019, 4.025, 4.014]}, "angles_deg": {"r²SCAN+rVV10": [90.0, 89.9, 90.0], "PBEsol": [90.0, 89.8, 90.0], "LDA": [90.0, 89.7, 90.0]}, "volume_per_formula_unit_A3": {"r²SCAN+rVV10": 67.01, "PBEsol": 66.64, "LDA": 64.92}, "mean_polar_shift_of_Zr_along_a_b_c_A": {"r²SCAN+rVV10": [0.0, 0.0, 0.0], "PBEsol": [0.0, 0.0, 0.0], "LDA": [0.0, 0.0, 0.0]}, "mean_angle_at_the_anions_that_join_octahedra_deg": {"r²SCAN+rVV10": 158.8, "PBEsol": 157.7, "LDA": 156.9}, "what_explains_them_in_r²SCAN+rVV10": {"by_element": {"Sr": {"mean_bond_A": 2.697, "shortest_bond_A": 2.485, "coordination": 8.5, "largest_shift_A": 0.2, "mean_PBEsol_born_charge_along_a_b_c_e": [2.54, 2.49, 2.53]}, "Zr": {"mean_bond_A": 2.088, "shortest_bond_A": 2.067, "coordination": 6.0, "largest_shift_A": 0.0, "mean_PBEsol_born_charge_along_a_b_c_e": [5.88, 5.96, 5.88]}, "Ta": {"mean_bond_A": 1.99, "shortest_bond_A": 1.979, "coordination": 6.0, "largest_shift_A": 0.0, "mean_PBEsol_born_charge_along_a_b_c_e": [7.2, 6.44, 7.1]}, "Ga": {"mean_bond_A": 2.018, "shortest_bond_A": 1.986, "coordination": 5.8, "largest_shift_A": 0.0, "mean_PBEsol_born_charge_along_a_b_c_e": [3.9, 4.14, 3.86]}, "O": {"largest_shift_A": 0.53, "mean_PBEsol_born_charge_along_a_b_c_e": [-2.78, -2.76, -2.77]}}, "framework's_bonds": {"ideal": 48, "lost": 0, "new": 0}, "valence_edge": {"over_the_mean_potential_at_the_oxygen_cores_eV": 121.79, "elements'_shares": {"O": 0.96}}, "conduction_edge": {"over_the_mean_potential_at_the_oxygen_cores_eV": 125.61, "elements'_shares": {"Zr": 0.45, "Ta": 0.42, "O": 0.08}}}, "changes": {"from": "perovskite SrZrO₃, stress-free", "1000 over the mean static permittivity": {"r²SCAN+rVV10": -2.4, "PBEsol": -2.0, "LDA": -2.2, "methods_agree_on_the_sign": "yes"}, "the permittivity between fields of ±1 MV/cm along the most polarisable axis": {"r²SCAN+rVV10": 6.8, "PBEsol": 5.0, "LDA": 3.7, "methods_agree_on_the_sign": "yes"}, "the gap, in eV": {"r²SCAN+rVV10": -0.48, "PBEsol": -0.41, "LDA": -0.43, "HSE06": -0.48, "dielectric-dependent hybrid": -0.47, "methods_agree_on_the_sign": "yes"}}, "r²SCAN+rVV10_structure": {"cell_A": [[8.119, 0.003, 0.006], [0.003, 8.138, 0.0], [0.006, 0.0, 8.113]], "fractional_positions": {"Sr": "0.0049 0.9903 0.9821; 0.9905 0.9940 0.4970; 0.0159 0.5083 0.0057; 0.0166 0.5104 0.5154; 0.4834 0.9896 0.9846; 0.4841 0.9917 0.4943; 0.5095 0.5060 0.0030; 0.4951 0.5097 0.5179", "Zr": "0.2500 0.2500 0.2500; 0.2500 0.7500 0.2500; 0.7500 0.2500 0.2500; 0.7500 0.2500 0.7500; 0.7500 0.7500 0.2500; 0.7500 0.7500 0.7500", "Ta": "0.2500 0.2500 0.7500", "Ga": "0.2500 0.7500 0.7500", "O": "0.2125 0.2293 0.9922; 0.0015 0.2977 0.2875; 0.2069 0.0011 0.2761; 0.2875 0.2707 0.5078; 0.0078 0.2296 0.7138; 0.2708 0.0082 0.7336; 0.2307 0.7699 0.9933; 0.0002 0.7010 0.2710; 0.2931 0.4989 0.2239; 0.2693 0.7301 0.5067; 0.0066 0.7685 0.7317; 0.2292 0.4918 0.7664; 0.7833 0.3004 0.9984; 0.4985 0.2023 0.2125; 0.8049 0.9999 0.2140; 0.7167 0.1996 0.5016; 0.4922 0.2704 0.7862; 0.7374 0.0011 0.8026; 0.7687 0.7010 0.9998; 0.4998 0.7990 0.2290; 0.6951 0.5001 0.2860; 0.7313 0.7990 0.5002; 0.4934 0.7315 0.7683; 0.7626 0.4989 0.6974"}}, "run_times": ["a search with the learned potential PET-MAD (40 atoms): 217 s on 16 vCPUs (AMD EPYC).", "PBEsol relaxation in VASP, 4 runs (40 atoms): 392 to 780 s each on 32 vCPUs (AMD EPYC, Intel Xeon).", "PBEsol forces on displaced atoms in VASP, 8 runs (40 atoms): 1,048 to 2,616 s each on 32 vCPUs (AMD EPYC, Intel Xeon).", "r²SCAN+rVV10 relaxation in VASP (40 atoms): 1,386 s on 32 vCPUs (AMD EPYC).", "PBEsol permittivity and Born charges by perturbation theory in VASP, 2 runs (40 atoms): 1,464 to 1,993 s each on 32 vCPUs (AMD EPYC).", "r²SCAN+rVV10 forces on displaced atoms in VASP, 8 runs (40 atoms): 921 to 1,767 s each on 32 vCPUs (AMD EPYC, Intel Xeon).", "r²SCAN+rVV10 forces on a crystal that slides across the grid in VASP, 3 runs (40 atoms): 319 to 1,998 s each on 16 vCPUs (AMD EPYC, Intel Xeon).", "LDA relaxation in VASP (40 atoms): 490 s on 32 vCPUs (Intel Xeon).", "LDA forces on displaced atoms in VASP, 6 runs (40 atoms): 189 to 1,441 s each on 32 vCPUs (AMD EPYC, Intel Xeon).", "r²SCAN+rVV10 relaxation under constant forces in VASP, 2 runs (40 atoms): 799 to 2,078 s each on 32 vCPUs (Intel Xeon).", "r²SCAN+rVV10 levels on a fine mesh in VASP (40 atoms): 796 s on 32 vCPUs (Intel Xeon).", "PBEsol relaxation under constant forces in VASP (40 atoms): 330 s on 32 vCPUs (AMD EPYC).", "PBEsol levels on a fine mesh in VASP, 2 runs (40 atoms): 419 to 655 s each on 32 vCPUs (AMD EPYC, Intel Xeon).", "LDA permittivity and Born charges by perturbation theory in VASP (40 atoms): 1,896 s on 32 vCPUs (Intel Xeon).", "LDA relaxation under constant forces in VASP (40 atoms): 400 s on 32 vCPUs (Intel Xeon).", "LDA levels on a fine mesh in VASP (40 atoms): 655 s on 32 vCPUs (AMD EPYC).", "HSE06 single point in VASP (40 atoms): 2,620 s on 32 vCPUs (AMD EPYC).", "dielectric-dependent hybrid single point in VASP (40 atoms): 1,118 s on 32 vCPUs (Intel Xeon)."]}